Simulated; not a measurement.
{"material": "Nb2B3", "structure_type": "space group Cmcm", "space_group": "Cmcm (63)", "method": "Plane-wave PAW DFT, on a perfect, fully ordered crystal. r²SCAN, PBEsol and RPBE each relaxed it at 0 K within its space group, and searched its primitive cell for a lower electronic or magnetic state. Each keeps its own lattice. The main method is r²SCAN, whose lattice and moments any further method takes, with no such search. Spin–orbit coupling is left out unless it's named. Each film or square line is a flawless single crystal at 295 K, with the bulk's bands, and with walls that are assumed to scatter every electron diffusely. Grain boundaries, liners, surface states and confinement are left out, so the narrowest widths only show that model's limit. It's solved in the relaxation-time approximation, in which each state takes the transport time of the nearest patch of the Fermi surface in the bulk's full Boltzmann solution for scattering by phonons. A mean is over 192 evenly spread orientations, as for long grains in series.", "lab_check": "This model passed its lab check on elemental metals' films. With diffuse faces the main method differed from 16 measured rises in resistivity of thin single-crystal films, of 6 elemental metals and nearly all from one laboratory, by 39% on average (12 too low), where our limit for passing is 50%, and gave about half of the one magnet's. It differed from 12 less certain values by a factor of 1.5 on average. An earlier study of this model missed a stricter limit on more films. Lines are unchecked. No compound has a firm check.", "conventional_cell_by_method": {"r²SCAN": {"a_A": 3.3084, "b_A": 19.4911, "c_A": 3.1277}, "PBEsol": {"a_A": 3.2821, "b_A": 19.4154, "c_A": 3.1163}, "RPBE": {"a_A": 3.3285, "b_A": 19.6218, "c_A": 3.1475}}, "primitive_cell_in_r²SCAN": {"vectors_A": [[1.6542, -9.7455, 0.0], [1.6542, 9.7455, 0.0], [0.0, 0.0, 3.1277]], "fractional_sites": [["Nb", 0.9311, 0.0689, 0.25], ["Nb", 0.0689, 0.9311, 0.75], ["Nb", 0.2025, 0.7975, 0.25], ["Nb", 0.7975, 0.2025, 0.75], ["B", 0.6156, 0.3844, 0.25], ["B", 0.3844, 0.6156, 0.75], ["B", 0.5229, 0.4771, 0.25], ["B", 0.4771, 0.5229, 0.75], ["B", 0.3349, 0.6651, 0.25], ["B", 0.6651, 0.3349, 0.75]]}, "largest_difference_from_a_fuller_solution_on_the_Cartesian_axes_at_5_to_20_nm_percent": {"r²SCAN": 1.5, "PBEsol": 1.5, "RPBE": 1.6, "r²SCAN with spin–orbit coupling": 1.4}, "widths_nm": [2, 3, 4, 5, 7, 10, 15, 20, 30, 50], "mean_resistivity_uohm_cm": {"r²SCAN": {"bulk": 12.4, "film": [37.7, 30.1, 26.1, 23.5, 20.4, 18.0, 16.1, 15.1, 14.1, 13.4], "line": [68.7, 50.2, 40.9, 35.2, 28.6, 23.6, 19.7, 17.8, 15.8, 14.4]}, "PBEsol": {"bulk": 11.1, "film": [35.6, 28.3, 24.4, 21.9, 19.0, 16.7, 14.8, 13.8, 12.8, 12.1], "line": [66.2, 48.1, 39.0, 33.4, 27.0, 22.2, 18.3, 16.4, 14.5, 13.1]}, "RPBE": {"bulk": 12.8, "film": [38.4, 30.7, 26.6, 24.0, 20.9, 18.5, 16.5, 15.5, 14.5, 13.8], "line": [69.5, 50.9, 41.5, 35.7, 29.1, 24.1, 20.1, 18.2, 16.3, 14.8]}, "r²SCAN with spin–orbit coupling": {"bulk": 12.5, "film": [38.0, 30.4, 26.3, 23.7, 20.6, 18.2, 16.3, 15.3, 14.3, 13.5], "line": [69.1, 50.6, 41.2, 35.5, 28.8, 23.8, 19.9, 18.0, 16.0, 14.6]}}, "least_and_most_of_the_orientations_tried_in_r²SCAN_uohm_cm": {"film": {"5 nm": [13.6, 31.8], "10 nm": [11.3, 24.3], "20 nm": [10.0, 20.3]}, "line": {"5 nm": [23.5, 46.9], "10 nm": [16.1, 31.5], "20 nm": [12.3, 23.7]}}, "by_top_face_in_r²SCAN_uohm_cm": {"(001), with the current along [100]": {"film": {"5 nm": 27.2, "10 nm": 19.5, "20 nm": 15.4}, "line": {"5 nm": 37.4, "10 nm": 24.2, "20 nm": 17.6}}, "(001), with the current at right angles to [100]": {"film": {"5 nm": 31.1, "10 nm": 24.0, "20 nm": 20.2}, "line": {"5 nm": 46.7, "10 nm": 31.4, "20 nm": 23.7}}, "(100), with the current along [001]": {"film": {"5 nm": 18.3, "10 nm": 13.6, "20 nm": 11.1}, "line": {"5 nm": 23.7, "10 nm": 16.1, "20 nm": 12.3}}, "(100), with the current at right angles to [001]": {"film": {"5 nm": 31.7, "10 nm": 24.3, "20 nm": 20.3}, "line": {"5 nm": 46.7, "10 nm": 31.4, "20 nm": 23.7}}, "(010), with the current along [001]": {"film": {"5 nm": 13.6, "10 nm": 11.3, "20 nm": 10.0}, "line": {"5 nm": 23.6, "10 nm": 16.1, "20 nm": 12.3}}, "(010), with the current at right angles to [001]": {"film": {"5 nm": 20.0, "10 nm": 15.9, "20 nm": 13.7}, "line": {"5 nm": 37.4, "10 nm": 24.2, "20 nm": 17.6}}, "(110), with the current along [001]": {"film": {"5 nm": 18.3, "10 nm": 13.6, "20 nm": 11.1}, "line": {"5 nm": 23.7, "10 nm": 16.2, "20 nm": 12.3}}, "(110), with the current at right angles to [001]": {"film": {"5 nm": 31.8, "10 nm": 24.2, "20 nm": 20.2}, "line": {"5 nm": 46.2, "10 nm": 31.2, "20 nm": 23.6}}, "(101), with the current along [10-1]": {"film": {"5 nm": 17.9, "10 nm": 14.2, "20 nm": 12.2}, "line": {"5 nm": 24.9, "10 nm": 17.6, "20 nm": 13.8}}, "(101), with the current at right angles to [10-1]": {"film": {"5 nm": 31.2, "10 nm": 24.0, "20 nm": 20.2}, "line": {"5 nm": 46.9, "10 nm": 31.5, "20 nm": 23.7}}, "(011), with the current along [100]": {"film": {"5 nm": 27.1, "10 nm": 19.5, "20 nm": 15.4}, "line": {"5 nm": 37.4, "10 nm": 24.2, "20 nm": 17.6}}, "(011), with the current at right angles to [100]": {"film": {"5 nm": 31.1, "10 nm": 23.9, "20 nm": 20.0}, "line": {"5 nm": 46.4, "10 nm": 31.2, "20 nm": 23.5}}, "(111), with the current along [10-1]": {"film": {"5 nm": 17.9, "10 nm": 14.2, "20 nm": 12.2}, "line": {"5 nm": 24.9, "10 nm": 17.6, "20 nm": 13.9}}, "(111), with the current at right angles to [10-1]": {"film": {"5 nm": 30.8, "10 nm": 23.8, "20 nm": 20.0}, "line": {"5 nm": 46.6, "10 nm": 31.3, "20 nm": 23.6}}}, "mean_resistivity_of_a_10_nm_line": {"range_across_methods_as_percent_of_their_mean": 8.2, "over_copper's_in_the_same_functional": {"r²SCAN": 2.91, "PBEsol": 2.76, "RPBE": 2.77, "r²SCAN with spin–orbit coupling": 2.93}}, "mean_resistivity_of_a_5_nm_line": {"range_across_methods_as_percent_of_their_mean": 6.5, "over_copper's_in_the_same_functional": {"r²SCAN": 2.43, "PBEsol": 2.33, "RPBE": 2.32, "r²SCAN with spin–orbit coupling": 2.44}}, "run_times": ["r²SCAN relaxation of the crystal, with a search for lower electronic states, in the DFT code (10 atoms): 980 s on 32 vCPUs (Intel Xeon).", "PBEsol relaxation of the crystal, with a search for lower electronic states, in the DFT code (10 atoms): 340 s on 32 vCPUs (Intel Xeon).", "RPBE relaxation of the crystal, with a search for lower electronic states, in the DFT code (10 atoms): 224 s on 32 vCPUs (AMD EPYC 9755).", "r²SCAN phonons and phonon-limited resistivity, in the DFT code (10 atoms): 581 s on one H100.", "PBEsol phonons and phonon-limited resistivity, in the DFT code (10 atoms): 271 s on one H100.", "RPBE phonons and phonon-limited resistivity, in the DFT code (10 atoms): 218 s on one H100.", "r²SCAN with spin–orbit coupling phonons and phonon-limited resistivity, in the DFT code (10 atoms): 4,003 s on one H100."]}